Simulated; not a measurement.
{"formula": "BaSr7Cu3Co5O24", "space_group": "Cm", "property": "band gap", "method": {"name": "HSE06, without phonons or spin–orbit coupling", "program": "dft", "known_error": "In our tests HSE06 left no gap in two magnets that are measured to have one of about 1 eV or more."}, "notes": ["The calculation keeps the crystal's symmetry, so it could miss a gap that needs orbitals or charges to order, or atoms to pair.", "The remaining notes are on the crystal's structure and ground state.", "r²SCAN binds monovalent Cu in oxides too weakly against divalent Cu and the metal, by about 0.1 eV for each Cu atom in our test against measurement. So it makes Cu₂O unstable against CuO and Cu, though the real one is stable.", "r²SCAN+U can choose the wrong magnetic order, or give one to a crystal that really has none."], "caution": "Some of these results are doubtful; see the notes after them.", "structure": {"cell": {"a": 10.92, "b": 10.944, "c": 7.651, "beta": 90.02}, "sites": [["Ba", "2a", 0.0002, 0, 0.002], ["Sr", "2a", 0.0009, 0, 0.4945], ["Sr", "2a", 0.4966, 0, 0.4935], ["Sr", "2a", 0.4974, 0, 1.0035], ["Sr", "4b", 0.2491, 0.2485, 1.004], ["Sr", "4b", 0.2489, 0.2486, 0.4948], ["Cu", "2a", 0.2494, 0, 0.249], ["Cu", "4b", 0.4987, 0.2496, 0.2494], ["Co", "2a", 0.2495, 0, 0.7475], ["Co", "2a", 0.7477, 0, 0.2494], ["Co", "2a", 0.7479, 0, 0.7469], ["Co", "4b", 0.4988, 0.2486, 0.7476], ["O", "2a", 0.2487, 0, 0.4971], ["O", "2a", 0.2567, 0, 0.9999], ["O", "2a", 0.7463, 0, 0.0157], ["O", "2a", 0.747, 0, 0.4829], ["O", "4b", 0.121, 0.3736, 0.2491], ["O", "4b", 0.1302, 0.123, 0.7462], ["O", "4b", 0.1261, 0.1286, 0.2536], ["O", "4b", 0.1285, 0.3795, 0.7485], ["O", "4b", 0.3667, 0.3774, 0.7442], ["O", "4b", 0.3723, 0.3698, 0.255], ["O", "4b", 0.3752, 0.1249, 0.2509], ["O", "4b", 0.3707, 0.1208, 0.746], ["O", "4b", 0.4982, 0.246, 0.9854], ["O", "4b", 0.4997, 0.2495, 0.5112]], "relaxed_in": "r²SCAN+U (U = 2.3 eV on Co)", "starting_structure": "a calculated one from the Materials Project"}, "values": {"band_gap_eV": 0.0, "sizes_of_the_largest_moments_within_atomic_spheres_μB": {"Co": 2.55, "Cu": 0.7, "O": 0.14}}, "ground_state": {"method": "r²SCAN+U", "program": "dft", "energy_above_hull_meV_per_atom": 108, "band_gap_eV": 0.0, "magnetic_order": "ferromagnetic", "kind_of_order_is_decided_in_this_method": false}, "notes_on_the_results": {"notes": ["Neither spin has a gap at the Fermi level in HSE06.", "HSE06's state is the lower of two that were found with the d or f orbitals filled differently, by 8 meV per atom.", "HSE06's run for the gap ends with other moments than the ground state's: the net moment per formula unit goes from 15.36 to 12.62 μB, the moment on one Cu goes from 0.10 to 0.70 μB and some moments are opposed to the others.", "The remaining notes are on the crystal's structure and ground state.", "The magnetic order is undecided, since the lowest states are too close to rank with confidence.", "The crystal comes out as a metal with its U, which suits insulators: a U favours moments, and an order of charges or orbitals that would open a gap can be missed."]}, "run_times": {"this_property": ["HSE06 single point with band energies, 2 runs (40 atoms, 32 k-points, bands at 5 k-points, spin-polarised): 8.6 to 19 min each on 32 vCPUs (Intel Xeon).", "PBEsol+U single point, 6 runs (40 atoms, 8 k-points, spin-polarised): 55 s to 2.1 min each on 4 vCPUs (Intel Xeon), summing to 10 min.", "PBEsol+U search for the lowest filling of the orbitals (40 atoms, 8 k-points, spin-polarised, light settings): 31 min on 16 vCPUs (Intel Xeon).", "Together these used 23 vCPU-hours."]}}